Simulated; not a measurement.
{"formula": "LaRhPtGe2", "space_group": "P4/nmm", "property": "optical response and colour of a metal", "method": {"name": "r²SCAN", "program": "dft", "known_error": "In our tests on 21 metals, its reflectance near 633 nm missed the measured one by 4 percentage points in the median, but by 19 to 28 in copper, TiN and AuAl₂, and in an earlier test by 38 in VN."}, "notes": ["The spectrum is that of independent particles, without local fields or spin–orbit coupling. The free electrons' damping isn't calculated, but taken as 0.1 eV. The transitions between bands are smeared by 0.1 eV, and their lifetimes, which would smooth peaks and dips, are left out.", "A reflectance is a flat surface's at normal incidence, and the colour is that of its mirror reflection in daylight. They and ε are means over polarisations. The film is free-standing and has that mean ε, and the sunlight is AM1.5G. The sphere is far smaller than the wavelength, and a value for a range is a mean over photon energy.", "r²SCAN misplaces the f levels of La, so the transitions from or to them are unreliable.", "The lowest plasmon is taken as the first energy at which ε₁ rises through zero with an ε₂ under 2, or under 5 if that zero is sharp. The strongest peak of energy loss can lie far higher. Over 8 eV ε₁ often grazes zero, so the plasmon can be many eV wide, and another zero could have counted. Its energy hasn't been tested against measurement."], "structure": {"origin_choice": 2, "cell": {"a": 4.311, "c": 10.227}, "sites": [["La", "2c", 0.25, 0.25, 0.2539], ["Rh", "2a", 0.75, 0.25, 0], ["Pt", "2c", 0.25, 0.25, 0.6289], ["Ge", "2b", 0.75, 0.25, 0.5], ["Ge", "2c", 0.25, 0.25, 0.8761]], "relaxed_in": "r²SCAN", "starting_structure": "a guess, made by putting other elements into another crystal's structure, and relaxing or resizing it with learned potentials"}, "values": {"unscreened_plasma_energy_of_free_electrons_eV": 3.89, "least_unscreened_plasma_energy_over_polarisations_eV": 1.53, "polarisation_of_plasmon_and_onset": "across c", "lowest_plasmon_eV": 13.77, "interband_onset_eV": null, "reflectance_percent": {"450 nm": 48, "550 nm": 47, "633 nm": 51, "650 nm": 51}, "permittivity_at_633_nm": {"ε1": 0.02, "ε2": 16}, "interband_ε2": {"0.5 eV": 34, "0.75 eV": 47, "1 eV": 35, "1.25 eV": 32, "1.5 eV": 21, "2 eV": 16, "3 eV": 9.7, "5 eV": 8.0}, "colour_CIELAB": {"L*": 75, "a*": 2, "b*": 1, "C*": 2}, "sunlight_absorbed_by_an_opaque_piece_percent": 44, "daylight_through_a_10_nm_film_percent": 29, "width_of_hyperbolic_range_eV": 0.0, "absorption_of_a_small_sphere_in_water_um2_per_um3": {"400 to 700 nm": 18, "700 to 1350 nm": 6.0}, "mean_interband_ε2_from_800_to_2500_nm": 35}, "ground_state": {"method": "r²SCAN", "program": "dft", "energy_above_hull_meV_per_atom": 0, "magnetic_order": "none"}, "notes_on_the_results": {"notes": ["The free electrons' plasma energy is 3.89 eV (4.6 across c and 1.5 along c). The plasmon is given for light polarised across c, where the crystal conducts best. That polarisation's ε₁ first rises through zero at 1.61 eV, but with an ε₂ of 17 that is too damped to count as a plasmon. The lowest zero that is sharp, or has little loss, is the plasmon at 13.77 eV.", "Up to 8 eV, the mean ε₂ of the transitions between bands has a local peak of 48 at 0.8 eV. For light polarised across c, the ε₂ of the transitions between bands is already over 1 at 0.3 eV, the lowest energy that is looked at, so no onset is given. A clear window, in which it stays under 1 just above the plasmon, is looked for only where the plasmon lies under 5 eV.", "At 633 nm, by axis, ε is 1.1 + 18i across c and −2.1 + 14i along c.", "The absorption of a small sphere of it in water has no strong, clear peak between 0.5 and 5 eV, but rises to 56 μm² per μm³ by 5 eV. The sphere's plasmon needs ε₁ near −3.5 and a small ε₂.", "From 5.39 eV to 7.01 eV, ε₁ is negative for one polarisation and positive for another, and that is the widest of several such stretches. But to count as hyperbolic it has to be larger in size than ε₂ in both, and no such range is 0.05 eV wide. Within that stretch it comes nearest at 6.24 eV, where ε is 2.0 + 6.8i across c and −1.7 + 6.9i along c."]}, "run_times": {"this_property": ["r²SCAN single point with independent-particle optics (10 atoms, 294 k-points, 147-point k-mesh for the optics, 176 bands, k·p interpolation between the k-points): 1.8 min on 4 vCPUs (AMD EPYC)."]}}